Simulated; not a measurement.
{"conductor": "MoP (WC type)", "boundary": "(11-24) twin boundary", "disorientation_deg": 78, "series": ["The resistance of grain boundaries in MoP (WC type): twins by 180° on planes through [1-100]", "The resistance of grain boundaries in MoP (WC type): twins by 180° about the boundary's normal", "The resistance of the (11-24) twin boundary in WC type conductors"], "method": "Landauer transmission at zero bias between two semi-infinite perfect crystals, from plane-wave PAW DFT in our DFT code, in r²SCAN, PBEsol and LAK (the meta-GGA of Lebeda, Aschebrock and Kümmel), all on one structure. The junction's potential comes from a slab of 136 atoms, with about 15 Å or more of each crystal, k-points that span 57 Å or more, Fermi–Dirac occupations at 300 K and no search for lower electronic states. Each crystal's potential comes from a bulk run of its own. The plane waves fade out smoothly around 450 eV in r²SCAN, 300 eV in PBEsol and 570 eV in LAK. The conductance per area, G, is averaged over the electrons' energies at 300 K, with the atoms at rest, and is summed over 443 inequivalent k-points in r²SCAN, which the program refined. With G₁ and G₂ the perfect crystals' ballistic conductances, the specific resistance is 1/G − (1/G₁ + 1/G₂)/2, a formula that takes the arriving electrons' directions to be randomised. 1 fΩ m² is 10⁻¹⁵ Ω m². In r²SCAN, PBEsol and LAK we left out the program's second self-consistent run, at 300 K and on refined k-points.", "structure_found_by": "The clean boundary is flat, ordered and at 0 K. 565 trials on interatomic potentials, ranked by the learned potential PET-MAD, proposed its forms, at the crystal's own composition. r²SCAN relaxed the best in a periodic bicrystal, whose boundaries are about 12 Å apart, and this is the lowest that ended soundly, or the simplest that ties with it. It was then set between two perfect crystals at r²SCAN's lattice, which were held at the offset of that bicrystal's grains, and r²SCAN relaxed the 19 Å between them again, in a slab with about 7 Å or more of each.", "tests": "On 15 ordered grain boundaries in 11 conductors, 25 Å of each crystal in the slab changed the resistance by at most 0.5%. Relaxing a region about 10 Å thicker around each of those boundaries changed its resistance by at most 2%. As a second code, SIESTA with TBtrans repeated 200 of our smaller ordered boundaries in PBEsol, on the same structures and by the same formula. Of those, 95 had a guest, and 183 were drawn at random. It gave no result on 2 more. Our DFT code's whole resistance differed from SIESTA's by a median 1.3%, and by at most 20%.", "lab_check": "We found no usable measurement of the resistance of a boundary or fault in such a compound. On elemental metals' clean boundaries this method missed its lab check, as in earlier studies, since real polycrystals resisted up to several times as much.", "results": {"r²SCAN": {"specific_resistance_fOhm_m2": 1.44, "conductance_per_fOhm_m2": 0.355, "perfect_crystal's_ballistic_conductance_per_fOhm_m2": 0.726, "percent_of_channels_reflected": 51.1, "program's_estimate_of_the_k_sum's_error_in_the_conductance_percent": 0.6}, "PBEsol": {"specific_resistance_fOhm_m2": 1.39, "conductance_per_fOhm_m2": 0.3648, "perfect_crystal's_ballistic_conductance_per_fOhm_m2": 0.742, "percent_of_channels_reflected": 50.8, "program's_estimate_of_the_k_sum's_error_in_the_conductance_percent": 0.6}, "LAK": {"specific_resistance_fOhm_m2": 1.5, "conductance_per_fOhm_m2": 0.3445, "perfect_crystal's_ballistic_conductance_per_fOhm_m2": 0.711, "percent_of_channels_reflected": 51.6, "program's_estimate_of_the_k_sum's_error_in_the_conductance_percent": 0.6}}, "range_across_methods_as_percent_of_their_mean": 7.2, "resistivity_that_one_such_boundary_across_a_line_every_10_nm_would_add_uOhm_cm": {"r²SCAN": 14.4, "PBEsol": 13.9, "LAK": 15.0}, "copper_calculated_likewise": {"boundary": "Σ5 (210)[001] symmetric tilt boundary", "specific_resistance_fOhm_m2": {"r²SCAN": 0.142, "PBEsol": 0.14, "LAK": 0.146}, "this_boundary's_over_that": {"r²SCAN": 10, "PBEsol": 9.9, "LAK": 10}}, "the_boundary": {"about": "In r²SCAN, for the clean boundary in the periodic bicrystal. A bond joins unlike atoms within 3.07 Å. An atom is disturbed if its neighbours lie, as a root mean square, over a tenth of the shortest bond from their places in either grain.", "lattice_constants_A": [3.235, 3.235, 3.181], "energy_J_m2": 1.825, "excess_volume_A3_per_A2": 0.28, "repeat's_area_A2": 40.4, "the_boundary's_plane_is": "no mirror or glide plane", "disturbed_atoms_per_nm2": 39.6, "net_bonds_missing_per_nm2": 9.9, "shortest_distances_A": {"bicrystal": {"Mo–Mo": 2.99, "Mo–P": 2.35, "P–P": 2.66}, "bulk": {"Mo–Mo": 3.18, "Mo–P": 2.45, "P–P": 3.18}}}, "its_electrons": {"method": "r²SCAN", "percent_reflected_at_0.15_eV_below_the_Fermi_level_at_it_and_0.15_eV_above": [50, 51, 54], "least_and_most_Bader_charge_e": {"between_the_crystals": {"P": [-0.87, -0.66], "Mo": [0.71, 0.83]}, "in_the_lower_crystal": {"P": -0.81, "Mo": 0.81}}}, "structure": {"repeat_in_the_plane_A": [[5.6036, 0.0, 0.0], [0.0, 7.2103, 0.0]], "lower_crystal": {"fills_the_heights_below_A": 2.992, "vectors_A": [[5.6036, 0.0, 0.0], [0.0, 7.2103, 0.0], [-2.8018, 1.4517, 0.7137]], "atoms_A": [["Mo", 6.534, 1.053, 4.063], ["P", 5.6, 1.803, 6.204]]}, "atoms_between_A": [["P", -0.003, 3.208, 3.347], ["Mo", 3.734, 6.812, 3.351], ["P", 2.797, 4.66, 4.063], ["Mo", 0.929, 1.049, 4.064], ["P", -0.001, 6.105, 4.785], ["Mo", 3.733, 2.509, 4.777], ["P", 2.797, 0.348, 5.49], ["Mo", 0.93, 3.955, 5.487], ["P", 5.597, 1.799, 6.199], ["Mo", 3.738, 5.409, 6.202], ["P", 2.804, 3.265, 6.92], ["Mo", 0.929, 6.848, 6.933], ["Mo", 3.723, 1.105, 7.625], ["P", -0.003, 4.693, 7.653], ["Mo", 0.939, 2.542, 8.313], ["P", 2.817, 6.149, 8.341], ["P", 5.557, 0.396, 9.058], ["Mo", 3.718, 4.006, 9.067], ["P", 2.791, 1.844, 9.782], ["Mo", 0.977, 5.451, 9.828], ["P", 0.051, 3.313, 10.427], ["Mo", 3.621, 6.894, 10.459], ["Mo", 0.937, 1.129, 11.111], ["P", 2.853, 4.682, 11.374], ["P", 5.402, 6.183, 11.831], ["Mo", 3.735, 2.567, 11.877], ["Mo", 1.869, 6.172, 12.94], ["P", 0.201, 2.578, 12.986], ["P", 2.751, 1.077, 13.443], ["Mo", 4.667, 4.734, 13.706], ["Mo", 1.982, 3.289, 14.358], ["P", 5.553, 6.918, 14.39], ["Mo", 4.627, 1.845, 14.989], ["P", 2.813, 5.45, 15.035], ["Mo", 1.886, 0.401, 15.749], ["P", 0.046, 4.001, 15.759], ["P", 2.786, 2.544, 16.476], ["Mo", 4.664, 6.147, 16.504], ["P", 0.003, 1.088, 17.163], ["Mo", 1.881, 4.71, 17.192], ["Mo", 4.674, 3.243, 17.884], ["P", 2.8, 6.87, 17.897], ["P", 0.007, 5.404, 18.618], ["Mo", 1.866, 1.804, 18.615], ["P", 2.807, 3.953, 19.327], ["Mo", 4.673, 0.35, 19.33], ["P", 0.001, 2.5, 20.031], ["Mo", 1.871, 6.114, 20.04], ["P", 2.807, 1.054, 20.754], ["Mo", 4.675, 4.654, 20.753], ["P", 0.003, 6.813, 21.47], ["Mo", 1.87, 3.207, 21.466]], "upper_crystal": {"fills_the_heights_above_A": 21.824, "vectors_A": [[-5.6036, 0.0, 0.0], [0.0, -7.2103, 0.0], [2.8018, -1.4517, 0.7137]], "atoms_A": [["Mo", -0.931, 6.158, 16.471], ["P", 0.003, 5.408, 18.613]]}}, "run_times": ["r²SCAN relaxation between two leads, in our DFT code (92 atoms): 12 s on one H100.", "r²SCAN transmission in our DFT code (136 atoms): 95 s on one H100.", "PBEsol transmission in our DFT code (136 atoms): 93 s on one H100.", "LAK transmission in our DFT code (136 atoms): 104 s on one H100."]}